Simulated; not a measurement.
{"formula": "CsBr", "space_group": "Pm-3m", "property": "band gap under pressure", "method": {"name": "r²SCAN+rVV10, from cells of slightly less and more volume with the shape and atoms relaxed, at 0 K", "program": "dft", "known_error": "In our tests of r²SCAN on nine mostly stiff crystals without moments, the gap's dE/d ln V was on average 1.0 eV from the measured one and its dE/dP 7 meV per GPa, though a soft crystal's error per GPa can be many times that."}, "notes": ["The remaining notes are on the crystal's structure and ground state.", "The gap of a halide in r²SCAN+rVV10 is typically 25 to 35% too narrow, by our tests."], "caution": "Some of these results are doubtful; see the notes after them.", "values": {"gap_slope_with_pressure_meV_per_GPa": null, "gap_slope_with_log_volume_eV": null, "least_direct_gap_slope_with_log_volume_eV": null, "hydrostatic_bulk_modulus_GPa": 18.1}, "measured": ["The measured bulk modulus is 15.8 GPa, at room temperature, from an average of tabulated values (assessed by Solovyeva and von Lilienfeld, arXiv:1605.08080, 2016).", "Crystals usually soften as they warm, so a modulus that is measured at room temperature tends to lie below the true one at 0 K.", "Measured: bulk modulus 15.8 GPa (single crystal, 286 K, from single-crystal elastic constants).", "Measured: bulk modulus 15.93 GPa (CsCl structure, 293 K, adiabatic, ultrasonic pulse).", "Measured: bulk modulus 15.8 GPa."], "structure": {"cell": {"a": 4.261}, "sites": [["Cs", "1a", 0, 0, 0], ["Br", "1b", 0.5, 0.5, 0.5]], "relaxed_in": "r²SCAN+rVV10", "starting_structure": "a measured one from the Crystallography Open Database"}, "ground_state": {"method": "r²SCAN+rVV10", "program": "dft", "energy_above_hull_meV_per_atom": 0, "band_gap_eV": 5.29, "magnetic_order": "none"}, "notes_on_the_results": {"notes": ["With 2% less and more volume (steps of 0.02 in ln V), and the shape and atoms relaxed, the pressure changes by +0.38 and −0.34 GPa, which is a bulk modulus of 18.1 GPa.", "The r²SCAN+rVV10 gap changes by −2 meV when squeezed and by −86 meV when stretched. Those make no single slope. The squeezed side alone gives a dE/d ln V of 0.08 eV and the stretched side −4.32, and neither counts as a result.", "The least direct gap changes by −2 meV when squeezed and by −86 meV when stretched. Those make no single slope. The squeezed side alone gives a dE/d ln V of 0.08 eV and the stretched side −4.32, and neither counts as a result.", "The remaining notes are on the crystal's structure and ground state.", "Only estimates put some other structures of this formula higher, so one may still be lower. They rest on stored DFT results in the DFT code's r²SCAN, shifted by a fit to the scale of the DFT code's r²SCAN+rVV10. Only the shift depends on structures that a learned potential relaxed."]}, "run_times": {"this_property": ["r²SCAN+rVV10 relaxation in a fixed cell, 3 runs (2 atoms, 500 k-points, 1 step): 5 to 6 s each on 4 vCPUs (AMD EPYC), summing to 17 s.", "r²SCAN+rVV10 single point with band energies, 3 runs (2 atoms, bands at 19 k-points): from 4 s to 5 s (both of those: 108 k-points) on 4 vCPUs (AMD EPYC), summing to 14 s.", "Together these used 2.1 vCPU-minutes."]}}